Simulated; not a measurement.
{"formula": "C13H15NO4", "space_group": "P-1", "property": "Bader charges", "method": {"name": "r²SCAN+rVV10, with Bader's analysis of the density", "program": "our DFT code", "known_error": "In our tests on over 100 crystals, our DFT code's and VASP's mean charges of an element differed by 0.01 e in the median, and by about 0.3 e at most, in perchlorates, where our DFT code's match a calculation with all the electrons."}, "notes": ["Sites are numbered by element in the order of the structure's list, and are given only where an element's atoms differ by 0.05 e or more.", "A Bader charge is not an oxidation state: in a salt it's usually smaller, and in an alloy it also counts how the atoms share the space.", "Our own script averages the atoms' charges, and gives any maximum of the density on a bond between two like atoms of a non-metal or metalloid to those atoms.", "The remaining notes are on the crystal's structure and ground state.", "In a crystal of molecules, the gap in r²SCAN+rVV10 was typically 35 to 45% narrower than by G₀W₀ in our tests."], "structure": {"cell": {"a": 6.672, "b": 8.468, "c": 10.423, "alpha": 86.27, "beta": 86.38, "gamma": 83.72}, "sites": [["C", "2i", 0.0075, 0.3681, 0.35], ["C", "2i", 0.0227, 0.7523, 0.5552], ["C", "2i", 0.0624, 0.8459, 0.183], ["C", "2i", 0.1035, 0.6181, 0.7593], ["C", "2i", 0.162, 0.8588, 0.5699], ["C", "2i", 0.1966, 0.7362, 0.1005], ["C", "2i", 0.2443, 0.724, 0.7745], ["C", "2i", 0.272, 0.8468, 0.6806], ["C", "2i", 0.3072, 0.2146, 0.0279], ["C", "2i", 0.3654, 0.7137, 0.8912], ["C", "2i", 0.4079, 0.9648, 0.7044], ["C", "2i", 0.433, 0.2234, 0.1417], ["C", "2i", 0.4829, 0.3517, 0.6108], ["H", "2i", 0.0204, 0.0595, 0.8742], ["H", "2i", -0.0423, 0.7784, 0.2424], ["H", "2i", 0.0652, 0.2357, 0.5296], ["H", "2i", 0.1155, 0.4523, 0.3612], ["H", "2i", 0.0798, 0.5247, 0.8332], ["H", "2i", 0.1579, 0.899, 0.2459], ["H", "2i", 0.1887, 0.9512, 0.4962], ["H", "2i", 0.1653, 0.168, 0.0601], ["H", "2i", 0.2732, 0.3343, 0.9838], ["H", "2i", 0.3254, 0.4004, 0.626], ["H", "2i", 0.3517, 0.3011, 0.212], ["H", "2i", 0.3914, 0.5916, 0.9316], ["H", "2i", 0.3866, 0.1382, 0.9566], ["H", "2i", 0.4191, 0.5711, 0.3496], ["H", "2i", 0.5206, 0.3403, 0.508], ["O", "2i", 0.2513, 0.5979, 0.1299], ["O", "2i", 0.2501, 0.8099, 0.9868], ["O", "2i", 0.461, 0.0635, 0.2018], ["O", "2i", 0.4798, 0.7976, 0.3198], ["N", "2i", 0.3883, 0.1005, 0.6405]], "relaxed_in": "r²SCAN+rVV10", "starting_structure": "a measured one from the Crystallography Open Database"}, "values": {"mean_charges_e": {"C": 0.31, "H": 0.06, "O": -1.07, "N": -0.66}, "charges_of_unlike_sites_e": {"C1": -0.04, "C2": -0.04, "C3": -0.04, "C4": -0.03, "C5": -0.01, "C6": 1.61, "C7": -0.02, "C8": -0.02, "C9": -0.01, "C10": 0.43, "C11": 1.27, "C12": 0.46, "C13": 0.47, "H1": 0.06, "H2": 0.05, "H3": 0.08, "H4": 0.06, "H5": 0.06, "H6": 0.11, "H7": 0.09, "H8": 0.03, "H9": 0.02, "H10": 0.03, "H11": 0.06, "H12": 0.1, "H13": 0.06, "H14": 0.05, "H15": 0.03, "O1": -1.25, "O2": -1.13, "O3": -1.13, "O4": -0.75}, "mean_basin_volumes_Å3": {"C": 9.2, "H": 6.5, "O": 14.4, "N": 14.5}}, "ground_state": {"method": "r²SCAN+rVV10", "program": "our DFT code", "energy_above_hull_meV_per_atom": 244, "magnetic_order": "none"}, "notes_on_the_results": {"notes": ["The remaining notes are on the crystal's structure and ground state.", "Its volume ends 8% smaller than in the measured structure from which it began. The calculation leaves out thermal and zero-point expansion."]}, "run_times": {"this_property": ["Our DFT code, r²SCAN+rVV10 single point with Bader charges (66 atoms, 72 k-points): 31 s on 16 vCPUs (Intel Xeon)."]}}